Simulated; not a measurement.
{"formula": "YAg5Al7", "space_group": "Imm2", "property": "electric field gradients and quadrupole couplings", "method": {"name": "r²SCAN", "program": "dft", "known_error": "In our tests on 74 crystals, 83 quadrupole couplings of various elements lay typically 10% from the measured ones, and within 25% four times in five, though small ones can be far off."}, "notes": ["The gradients are for atoms at rest. Vzz is the tensor's principal value of largest size. A coupling is the size of eQVzz/h, for the isotope's tabulated quadrupole moment Q (Stone, IAEA, INDC(NDS)-0833, 2021). A site's number counts its element's sites in the structure's order."], "caution": "Some of these results are doubtful; see the notes after them.", "structure": {"cell": {"a": 5.48, "b": 9.196, "c": 9.005}, "sites": [["Y", "2a", 0, 0, 0], ["Ag", "2b", 0, 0.5, 0.2854], ["Ag", "8e", 0.2488, 0.2586, 0.7444], ["Al", "2a", 0, 0, 0.3544], ["Al", "2a", 0, 0, 0.6482], ["Al", "2b", 0, 0.5, 0.7201], ["Al", "4d", 0, 0.2863, 0.4928], ["Al", "4d", 0, 0.3533, 0.0024]], "relaxed_in": "r²SCAN", "starting_structure": "a calculated one from the Alexandria database"}, "values": {"sites": {"Y": {"Vzz_1e21_V_per_m2": -1.06, "asymmetry": 0.83}, "Ag1": {"Vzz_1e21_V_per_m2": 4.22, "asymmetry": 0.76}, "Ag2": {"Vzz_1e21_V_per_m2": 2.57, "asymmetry": 0.19}, "Al1": {"Vzz_1e21_V_per_m2": 2.43, "asymmetry": 0.81, "Vzz_axis": "along a", "isotope": "27Al", "quadrupole_coupling_size_MHz": 8.63, "highest_NQR_line_MHz": 2.36}, "Al2": {"Vzz_1e21_V_per_m2": -2.38, "asymmetry": 0.61, "Vzz_axis": "along c (towards a neighbouring Al)", "isotope": "27Al", "quadrupole_coupling_size_MHz": 8.44, "highest_NQR_line_MHz": 2.38}, "Al3": {"Vzz_1e21_V_per_m2": 1.4, "asymmetry": 0.37, "Vzz_axis": "along c", "isotope": "27Al", "quadrupole_coupling_size_MHz": 4.98, "highest_NQR_line_MHz": 1.46}, "Al4": {"Vzz_1e21_V_per_m2": 1.64, "asymmetry": 0.6, "Vzz_axis": "at 75° to its shortest bond (to Ag)", "isotope": "27Al", "quadrupole_coupling_size_MHz": 5.82, "highest_NQR_line_MHz": 1.65}, "Al5": {"Vzz_1e21_V_per_m2": 2.07, "asymmetry": 0.55, "Vzz_axis": "along a", "isotope": "27Al", "quadrupole_coupling_size_MHz": 7.35, "highest_NQR_line_MHz": 2.09}}}, "ground_state": {"method": "r²SCAN", "program": "dft", "energy_above_hull_meV_per_atom": 7, "magnetic_order": "none"}, "notes_on_the_results": {"notes": ["By Löwdin's projections, Al1's p orbital along the axis of Vzz holds 0.65 electrons, and the two across it 0.84 each on average; Al2's p orbital along the axis of Vzz holds 0.88 electrons, and the two across it 0.78 each on average; Al5's p orbital along the axis of Vzz holds 0.66 electrons, and the two across it 0.86 each on average. These counts move charge from anions to cations, so they compare only between sites with like neighbours, and to about 0.03 electron. In our tests an imbalance of under 0.2 electron followed the gradient poorly.", "At Y, Ag1 and Ag2, a coarser mesh of k-points may change the gradient by up to a quarter, or by 0.04 × 10²¹ V/m² where it is small.", "Where the asymmetry is near 1, Vzz's sign and axis say little."]}, "run_times": {"this_property": ["r²SCAN single point with electric field gradients, 2 runs (13 atoms): 13 s (384 k-points) and 20 s (864 k-points) on 16 vCPUs (AMD EPYC).", "r²SCAN single point (13 atoms, 384 k-points): 16 s on 16 vCPUs (AMD EPYC).", "Together these used 13 vCPU-minutes."]}}